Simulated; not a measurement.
{"material": "amorphous Si₆₈Mg₃₂ oxynitride with 48% N", "nominal_atomic_percent": {"Mg": 13.59, "N": 27.62, "O": 29.92, "Si": 28.88}, "how_its_cells_were_made": "The learned potential PET-MAD-S 1.6 cooled 6 melts of about 101 atoms (starting temperature 3800 to 4400 K) at 83 to 97 K/ps, with its pressure corrected to DFT's, to 45% of their starting temperature, and then to 300 K in a few ps. VASP, in r²SCAN+rVV10 without spin, then relaxed each glass's atoms and volume at 0 K. Springs kept the hot anions from pairing. So fast a quench leaves more disorder than a real glass has, and the composition may really crystallise or unmix.", "cell": "Number 1 of 6. One cell's values scatter about the glass's.", "atoms_in_the_cell": {"Mg": 14, "N": 28, "O": 30, "Si": 29}, "structure": {"method": "A learned potential's quench, last relaxed in r²SCAN+rVV10 by our DFT code.", "cubic_cell_side_angstrom": 10.543, "positions_angstrom": {"Mg": [[2.49, 8.21, 9.14], [5.88, 7.31, 0.35], [2.47, 0.68, 5.69], [3.76, 3.48, 4.3], [0.65, 5.13, 4.77], [10.18, 10.37, 2.79], [4.45, 1.69, 0.07], [7.62, 3.89, 5.17], [4.83, 1.39, 7.51], [1.55, 1.56, 0.69], [10.35, 4.86, 0.13], [0.63, 8.43, 4.92], [8.43, 4.28, 8.05], [9.4, 6.71, 2.78]], "N": [[4.47, 2.89, 2.09], [3.38, 0.42, 1.4], [7.75, 7.87, 4.85], [7.87, 5.0, 3.3], [4.21, 8.67, 10.29], [3.19, 8.18, 2.39], [0.79, 6.21, 2.0], [2.73, 2.14, 9.61], [1.53, 3.9, 0.72], [1.86, 3.97, 3.58], [1.63, 8.72, 0.52], [8.71, 2.46, 6.23], [0.51, 1.92, 7.82], [5.14, 8.78, 4.58], [6.8, 9.22, 0.1], [7.6, 7.28, 1.86], [7.2, 0.02, 5.38], [0.1, 0.47, 10.25], [10.0, 5.27, 8.79], [5.55, 0.69, 3.28], [9.16, 0.05, 7.69], [4.23, 4.34, 10.28], [2.07, 4.26, 8.38], [8.0, 10.05, 2.63], [5.75, 6.54, 6.43], [5.41, 6.52, 3.71], [6.98, 3.94, 9.64], [3.49, 7.28, 7.69]], "O": [[9.98, 3.57, 3.56], [9.7, 9.81, 4.66], [0.3, 4.07, 6.37], [0.41, 8.77, 8.8], [8.84, 3.57, 1.08], [3.4, 5.41, 2.06], [9.49, 8.75, 0.72], [5.15, 4.23, 7.73], [10.08, 6.69, 4.65], [1.11, 9.61, 6.45], [5.81, 8.76, 8.14], [8.85, 2.23, 9.41], [6.99, 1.63, 0.89], [4.45, 0.35, 5.92], [0.72, 1.86, 5.09], [5.63, 3.89, 5.19], [3.04, 2.15, 6.86], [0.59, 8.66, 2.99], [3.51, 5.12, 5.85], [5.85, 5.39, 1.39], [9.57, 7.97, 6.79], [2.79, 7.35, 4.85], [6.69, 1.56, 7.52], [8.32, 5.49, 6.3], [5.07, 0.51, 9.27], [3.06, 1.55, 3.95], [1.26, 6.24, 6.63], [7.82, 2.25, 3.2], [0.62, 1.47, 2.48], [5.72, 6.34, 9.14]], "Si": [[4.05, 1.33, 2.68], [6.12, 7.45, 5.01], [4.52, 4.4, 1.42], [2.1, 2.51, 8.09], [3.3, 9.31, 1.03], [10.29, 9.33, 7.35], [5.55, 9.57, 9.6], [5.16, 7.31, 7.86], [8.58, 3.62, 2.71], [0.18, 9.36, 10.35], [2.61, 3.82, 9.95], [10.37, 2.49, 6.36], [0.7, 5.04, 7.75], [0.84, 2.6, 3.6], [1.51, 7.78, 2.0], [2.84, 6.56, 6.34], [4.07, 7.71, 3.74], [8.15, 9.54, 4.41], [1.86, 4.85, 2.1], [5.1, 4.94, 6.27], [6.71, 6.06, 2.65], [5.55, 4.66, 9.25], [8.87, 6.91, 5.78], [5.54, 10.44, 4.86], [9.93, 1.12, 8.87], [7.9, 0.99, 6.71], [7.79, 2.78, 10.5], [7.03, 1.0, 2.46], [7.89, 8.86, 1.25]]}}, "density": {"method": "The volume that VASP's r²SCAN+rVV10 gave after the learned potential's quench.", "known_error": "It was 4% from the measured density (root mean square) in 45 oxide glasses and dense films.", "g_per_cm3": 2.87}, "thermal_conductivity": {"method": "Calculated by the harmonic theory of Allen and Feldman, in r²SCAN+rVV10 without spin, by our plane-wave PAW DFT code. That relaxed the cell's atoms again at its volume, to 0.003 eV/Å, and found its force constants by perturbation theory, at 500 eV and Γ. They were interpolated to 4×4×4 wavevectors, with the long-ranged forces of the Born charges. A mode's diffusivity sums its couplings to the others by the heat flux, and we gave that sum's delta function a Gaussian's standard deviation of 1.5 meV, which is four spacings of the lower half of the modes. The modes have Bose–Einstein statistics, and the structure is frozen at every temperature. Anharmonicity, the long free paths of sound waves, any electrons' heat and a film's interfaces are left out.", "known_error": "It usually reads low, and it failed its check on films. For about 55 bulk oxide glasses at room temperature, it gave a median 0.8 of the measured value, and 0.65 to 1.1 for eight in ten. About a quarter of those were measured as diffusivities, which we multiplied by our own heat capacities. For 19 oxide and nitride films the median was 0.8 too, but that range was 0.5 to 1.6, and it predicted the changes between one laboratory's films no better than assuming none. In–Zn and In–Ga–Zn oxides read 0.45 to 0.75, and no oxide of Hf or Zr could be checked. Other temperatures are nearly unchecked, and the cold values can be much lower still, as Si₃N₄'s was at 100 K.", "at_300_k_w_per_m_k": 1.22, "along_x_y_and_z_at_300_k_w_per_m_k": [1.24, 1.08, 1.35], "by_temperature_w_per_m_k": {"100 K": 0.503, "150 K": 0.777, "200 K": 0.976, "250 K": 1.12, "300 K": 1.22, "400 K": 1.36, "500 K": 1.45, "600 K": 1.5}}, "dielectric_response": {"method": "Perturbation theory in r²SCAN+rVV10 by our DFT code, on a shifted 2×2×2 mesh, with the ions' part from the harmonic modes at Γ. One soft mode can dominate that part in a cell.", "known_error": "These weren't themselves checked against measurements. In 356 oxide cells both constants were a median 2% above those of a method in VASP, whose static constant erred by about 25% against measured oxides. That one was 1.6 to 1.8 times too high for five of nine films with much La or Zr, and only 0.4 to 0.6 of the four highest measured constants, those of Nb₂O₅, SrTa₂O₆, LaLuO₃ and a bismuth borate.", "electronic_dielectric_constant": 3.22, "static_dielectric_constant": 8.58, "mean_born_charges_e": {"Mg": 2.08, "N": -2.25, "O": -1.92, "Si": 3.16}}, "run_times": ["r²SCAN+rVV10 relaxation, perturbation theory with a field and Allen–Feldman sums in our DFT code (101 atoms): 364 s on 16 vCPUs (AMD EPYC)."]}